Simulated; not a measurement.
{"formula": "Ca2ScSbO6", "space_group": "P2_1/c", "property": "point defect", "of": {"defect": "Sb vacancy"}, "method": {"name": "r²SCAN supercell at one k-point, searched from several starting structures in PBEsol, corrected for its size, and set against HSE06's band edges", "program": "VASP 6.6.1, with our DFT code for the band edges and the permittivity, and pydefect 0.10.1 for the correction", "known_error": "This sort of defect wasn't checked systematically, but donors' levels deeper than 0.1 eV were 0.4 eV from measured ones on average, and anion vacancies' 0.6 eV, and localised holes were up to 0.8 eV too deep; formation energies were 0.5 eV off for Schottky and Frenkel pairs, nearly all in halides, and a like calculation of neutral oxygen vacancies was 0.8 eV off."}, "notes": ["Charges from +3 to −5 were calculated, in a supercell of 80 atoms whose images lie 11.0 Å apart. There, at one mean-value k-point, away from Γ, VASP relaxed 82 defect structures with PBEsol, and then, with r²SCAN, the best at each charge that the defect held. A relaxation stops, often at its first step in the second functional, once it is predicted to gain under 4 meV more in the first or 8 meV in the second, and that gain is counted. One that runs out of steps may have up to 50 meV left. The size correction (after Kumagai and Oba) uses a static permittivity of 16 to 21 by axis.", "The remaining notes are on the crystal's structure and ground state.", "The gap in r²SCAN is typically 20 to 30% too narrow, by our tests."], "caution": "Some of these results are doubtful; see the notes after them.", "values": {"host_band_gap_eV": 5.78, "stable_charges": [3, -1, -4, -5], "further_charges_may_be_stable": true, "transition_levels": [{"charges": "+3/-1", "above_valence_band_eV": 1.91, "below_conduction_band_eV": 3.88}, {"charges": "-1/-4", "above_valence_band_eV": 2.43, "below_conduction_band_eV": 3.35}, {"charges": "-4/-5", "above_valence_band_eV": 2.53, "below_conduction_band_eV": 3.25, "kind": "hole localised at the defect"}], "formation_energy_with_fermi_level_at_valence_band_top_eV": {"+3": 2.29, "+2": 4.3, "+1": 6.31, "0": 8.23, "-1": 9.92, "-2": 12.52, "-3": 15.09, "-4": 17.21, "-5": 19.74}, "formation_energy_with_fermi_level_in_mid_gap_eV": 5.29, "growth_for_these_energies": {"favours_the_defect": "most", "chemical_potentials_from_elements_at_0_K_eV": {"Sb": -4.33}, "in_equilibrium_with": ["O₂ gas at 1000 K and 1 bar", "solid CaO from the Materials Project", "solid CaSc₂O₄ from the Materials Project"]}, "opposite_growth": {"chemical_potentials_from_elements_at_0_K_eV": {"Sb": 0.0}, "in_equilibrium_with": ["elemental Sb"], "adds_to_formation_energy_eV": 4.33}, "unpaired_electrons": {"+3": 0, "-1": 0, "-4": 1, "-5": 0}, "capture_of_a_carrier": {"charge_before": -1, "captures": "electron", "zero_phonon_line_eV": 3.18, "relaxation_energy_eV": 3.08, "mean_phonon_energy_meV": 47, "huang_rhys_factor": 66.1, "classical_barrier_to_nonradiative_capture_eV": 0.0, "emission_peak_if_radiative_eV": null, "emission_width_at_300_K_eV": null}}, "structure": {"cell": {"a": 5.49, "b": 5.643, "c": 9.582, "beta": 124.96}, "sites": [["Ca", "4e", 0.2624, 0.05, 0.7497], ["Sc", "2a", 0, 0, 0], ["Sb", "2d", 0.5, 0, 0.5], ["O", "4e", 0.1615, 0.0329, 0.2574], ["O", "4e", 0.2583, 0.6974, 0.049], ["O", "4e", 0.3582, 0.211, 0.0519]], "relaxed_in": "r²SCAN", "starting_structure": "a calculated one from the Materials Project"}, "ground_state": {"method": "r²SCAN", "program": "our DFT code", "energy_above_hull_meV_per_atom": 0, "magnetic_order": "none"}, "notes_on_the_results": {"notes": ["Aligned by the mean electrostatic potential, HSE06's valence-band top lies 0.78 eV below r²SCAN's, and its conduction-band bottom 0.46 eV above r²SCAN's, whose gap is 4.54 eV with the supercell's settings. These values leave out spin–orbit coupling, which hardly changes the ground state's gap. Unless it is said below, a deep level stays put while those edges move, so its depth changes by that edge's shift.", "The level (+3/−1) takes more than one electron at once (negative U), and there the charge +2 lies 0.10 eV higher, +1 lies 0.21 eV higher and 0 lies 0.22 eV higher. The level (−1/−4) takes more than one electron at once (negative U), and there the charge −2 lies 0.18 eV higher and −3 lies 0.32 eV higher. At the level (−4/−5) the hole is localised on a single O (one with 3 Ca and 1 Sc neighbours). Its energy is taken from the orbital that it empties, in the distorted cell with that orbital filled, since r²SCAN would spread it out, and moves with the valence-band top from r²SCAN to HSE06.", "At a charge of −5, its 6 nearest O (at first 1.99 Å away) move about 0.2 Å outwards. At a charge of −1, one O atom nearby moves 1.6 Å, and then has 2 O at 1.45 Å. At a charge of +3, one O atom nearby moves 1.6 Å, and then has 2 O at 1.46 Å, while one other O atom moves 1.6 Å, and 6 atoms have between them formed 4 O–O bonds of 1.46 Å. At a charge of −4 the defect has the localised hole. 74% of its orbital is on one O, with 6% on another O nearby. The first O's bond to Sc, of 1.90 Å, lengthens by 0.16 Å, and its 3 bonds to Ca, of 2.16 to 2.53 Å, lengthen by between 0.06 and 0.45 Å. The O moves 0.24 Å relative to those neighbours.", "At a charge of +1 it or the atoms near it can rearrange, but the best such structure that was found misses being stable by 0.21 eV where it comes nearest: one O atom nearby moves 1.6 Å, and then has 2 O at 1.46 Å, and 5 atoms have between them formed 3 O–O bonds of 1.46 to 1.50 Å.", "At a charge of −1 the defect can capture an electron from the conduction-band bottom, which frees 3.18 eV. The atoms then move, by 4.8 amu^½ Å in mass-weighted distance, and give 3.08 eV to phonons, so the emission peaks at 0.10 eV. Of that relaxation, 0.31 eV is the correction for the cell's size, mostly for the ions' polarisation beyond it. The motion and its forces are only those within the cell. By the forces that set off that motion, the phonons' mean energy is 47 meV, and so the Huang–Rhys factor is 66. That makes the band 0.89 eV wide at half its height in the cold, and 1.05 eV at 300 K. The two states' parabolas cross 0.00 eV up, which is the classical barrier to capture without light. Any error in HSE06's gap passes into these energies. This capture is at the level (−1/−2), 2.61 eV above the valence-band top and 3.18 eV below the conduction-band bottom. That isn't among the levels above, since the state at a charge of −2 misses being stable by 0.18 eV where it comes nearest. In that state, with one unpaired electron and 79% of the atoms' spin on two O, one O atom nearby moves 1.1 Å, and then has 1 O at 1.40 Å. Stiff modes rule the phonons' mean energy, so the Huang–Rhys factor is a lower bound. By these energies so much of what the capture frees goes to phonons that it would hardly give light, so its peak and width are only for information. The electron is taken from its band's edge, though by this method it first traps itself in this crystal, by 0.60 eV, which would lower the zero-phonon line by as much. In our tests in GaN, this method's emission peaks were 0.15 to 0.9 eV too low.", "At a charge of −1 at least one starting structure didn't settle, or rearranged the whole cell, and is left out. At a charge of −3 or above, the vacancy's holes can bond the anions around it in many ways. So further starting structures brought those anions together, or moved one towards the empty site. The most promising new structures, if any, were also relaxed in r²SCAN, and count where it finds them clearly lower. A still lower one isn't ruled out. At a charge of −5 the correction for the cell's size is 4.3 eV. It takes the charge as a point, and hasn't been tested here at so high a charge, so what rests on that state is less sure than usual.", "With the Fermi level at the conduction-band bottom, Sc on Sb's site and a distant vacancy of Sc together cost 2.7 eV less, so there this vacancy may turn into such a pair. By this method a hole also traps itself in the perfect crystal, by 0.64 eV, so no more than the rest of its depth binds it to the defect.", "O₂ is taken as no richer than at 1000 K and 1 bar, and all else is at 0 K. With the Fermi level less than 1.83 eV below the conduction-band bottom its energy is below zero, so it would form until it had pushed the Fermi level back.", "The size correction reaches 4.3 eV, so the energy at a charge of −3 and −5 is less sure. Only the nearest neighbours are listed, so longer bonds may be left out. HSE06 often makes so wide a gap too narrow, by a few tenths of an eV or, in the widest, by over 2 eV, so levels may lie further from one edge or both than is given, and one just inside the true gap may be missed. The edges' error also passes into the formation energies of charged states, and of those with a shallow or localised carrier."]}, "run_times": {"this_property": ["Our DFT code, r²SCAN single point (20 atoms, 36 k-points): 13 s on 4 vCPUs (AMD EPYC).", "Our DFT code, HSE06 single point with band energies (20 atoms, 24 k-points, bands at 1 k-point): 56 s on 16 vCPUs (AMD EPYC).", "Our DFT code, r²SCAN single point with band energies (20 atoms, 72 k-points, bands at 4 k-points): 20 s on 4 vCPUs (AMD EPYC).", "Our DFT code, r²SCAN DFPT Γ-point phonons, permittivity and Born charges with their ground state (20 atoms, 36 k-points, further k-points of its own for the field's response): 42 s on 16 vCPUs (AMD EPYC).", "pydefect, finite-size charge corrections, 105 runs: 1 to 5 s each on 4 vCPUs, summing to 4.2 min.", "Its runs, timed or not, include those on the perfect crystal, and any on an element, but not those behind its hull of competing phases."]}}